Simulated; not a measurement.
{"formula": "NdFe2Si2", "space_group": "I4/mmm", "property": "relaxed structure and formation energy", "method": {"name": "r²SCAN", "program": "our DFT code", "known_error": "On magnetic metals in our tests, it missed measured formation enthalpies by 0.08 eV per atom and volumes by 2% on average. Its competing phases and elements may have used one too. Put on one zero, their energies agreed within 0.13 meV per atom in nine of ten, but about one magnetic run in fifty ended in another state."}, "notes": ["A learned potential took the relaxation's first steps, and DFT finished it. No distortion of lower symmetry was looked for, except any that an order of spins or orbitals brings, so the crystal may be unstable against one.", "The hull is built from a list of measured and predicted phases of these elements, in the same method. Most of those were relaxed by a learned potential and then loosely by DFT, which in a few left the potential's cell as it was.", "The states at the Fermi level are averaged over about 0.1 eV.", "The formation energy is relative to double hcp Nd, ferromagnetic bcc Fe and diamond Si.", "Our list of phases has no other structure of this formula, so none was compared.", "Nd is calculated as trivalent, with its 4f electrons held in the core, so their moment and levels are left out. Its PAW file is pslibrary's, regenerated with an added f projector that was set by agreement with VASP.", "Holding 4f in the core leaves false steps in formation energy from one lanthanide to the next. The energy above the hull mostly cancels these steps. r²SCAN puts the magnetic metals Cr, Fe and Co too low in energy beside many of their compounds, so one that has been made can seem unstable, most of all where that element is among its competing phases. In our tests, the formation energies of CoSb, Co₂P, Zr₂Co, HfCo₂, FeGe, FeSi and Cr₃Si lay about 0.1 to 0.2 eV per atom above measured ones, but those of Pt's alloys with Cr or Fe (CrPt₃, FePt, FePt₃ and Fe₃Pt) lay about as far below. A frozen 4f shell overstates the lanthanides' contraction. In our r²SCAN tests against measured cells, insulators' volumes were typically 2% too large with Pr or Nd and 1 to 2% too small with Dy to Tm, against 0.5% too large with Y, La or Lu.", "r²SCAN can give a metal moments that are too large, or that the real one lacks, and can choose the wrong order."], "values": {"formation_energy_eV_per_atom": -0.521, "energy_above_hull_meV_per_atom": 0, "band_gap_eV": 0.0, "states_at_fermi_level_per_eV_per_atom": 0.28, "unenhanced_sommerfeld_coefficient_mJ_per_K2_per_mol_of_atoms": 0.66, "density_g_per_cm3": 6.29, "volume_Å3_per_atom": 16.49, "magnetic_order_without_4f_moments": "ferromagnetic", "kind_of_order_is_decided_in_this_method": true, "net_moment_without_4f_moments_μB_per_formula_unit": 5.09, "dimensions_of_bonding": 3, "is_polar": false, "nearest_neighbours_Å": {"Fe–Si": 2.42, "Nd–Si": 3.06}, "neighbours": {"Nd": "8 Si at 3.06 Å and 8 Fe at 3.29 Å", "Fe": "4 Si at 2.42 Å, 4 Fe at 2.80 Å and 4 Nd at 3.29 Å", "Si": "4 Fe at 2.42 Å, 1 Si at 2.48 Å and 4 Nd at 3.06 Å"}, "shortest_distances_of_other_pairs_Å": {"Nd–Nd": 3.96}, "lowest_mixture_of_other_formulas": [{"formula": "NdFe3Si2", "space_group": "P6_3/mmc", "share_of_atoms": 0.6, "formation_energy_eV_per_atom": -0.469, "structure_is_from": "Alexandria"}, {"formula": "NdFeSi2", "space_group": "P2_1/m", "share_of_atoms": 0.4, "formation_energy_eV_per_atom": -0.596, "structure_is_by_analogy": true}], "energy_above_that_mixture_meV_per_atom": -1}, "structure": {"cell": {"a": 3.958, "c": 10.526}, "sites": [["Nd", "2a", 0, 0, 0], ["Fe", "4d", 0, 0.5, 0.25], ["Si", "4e", 0, 0, 0.3821]], "relaxed_in": "r²SCAN", "before_relaxation": {"source": "a calculated one from the Materials Project", "space_group": "I4/mmm", "cell": {"a": 4.01, "c": 9.688}, "sites": [["Nd", "2a", 0, 0, 0], ["Fe", "4d", 0, 0.5, 0.25], ["Si", "4e", 0, 0, 0.3567]]}}, "notes_on_the_results": {"notes": ["The NdFeSi₂ in the mixture lies 6 meV per atom below a measured form, which is in space group Cmcm (COD 1008444).", "Its electrons could fill whole bands, but these overlap the next by at least 1.99 eV."]}, "run_times": {"relaxation_and_ground_state": ["The learned potential PET-OMat, first guess at the structure, which DFT may not use (5 atoms): 7 s on 4 vCPUs (Intel Xeon).", "Our DFT code, r²SCAN single point, 24 runs: from 6 s (5 atoms, 576 k-points, light settings) to 23 s (10 atoms, 256 k-points, spin-polarised, light settings) on 4 vCPUs (AMD EPYC), summing to 5.0 min.", "Our DFT code, r²SCAN single point, 6 runs (spin-polarised): from 8 s (10 atoms, 288 k-points, light settings) to 35 s (20 atoms, 400 k-points) on 16 vCPUs (AMD EPYC), summing to 98 s.", "Our DFT code, r²SCAN relaxation, 3 runs (5 atoms, spin-polarised): from 13 s (400 k-points, 7 steps) to 21 s (512 k-points, 10 steps) on 4 vCPUs (AMD EPYC), summing to 53 s.", "Our DFT code, r²SCAN relaxation, 4 runs (spin-polarised): from 12 s (10 atoms, 256 k-points, 4 steps) to 30 s (20 atoms, 147 k-points, 7 steps) on 16 vCPUs (AMD EPYC), summing to 75 s.", "Our DFT code, r²SCAN single point, 2 runs (5 atoms, spin-polarised, light settings): 15 s (576 k-points) and 18 s (512 k-points) on 4 vCPUs (AMD EPYC).", "Our DFT code, r²SCAN single point with band energies (5 atoms, 1,125 k-points, bands at 284 k-points, spin-polarised): 8 s on 16 vCPUs (AMD EPYC).", "Together these used 75 vCPU-minutes."]}}